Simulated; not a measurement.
{"formula": "MgAgAu2Zn2", "space_group": "P-3m1", "property": "plasma frequency and Fermi velocity", "method": {"name": "r²SCAN", "program": "The DFT code and BoltzTraP2 26.3.1", "known_error": "In our tests on 28 metals, its plasma frequencies missed the measured ones by 13% in the median and were mostly too high, most of all in the magnets Fe and FeSn, at 1.7 and 2.6 times the measured."}, "notes": ["BoltzTraP2 interpolated the bands from 231 irreducible k-points. The sums over the Fermi surface are at 300 K, without spin–orbit coupling. The plasma frequency is Drude's, unscreened. All electrons are taken to have one mean free path λ, which isn't calculated. Correlations that make electrons heavier are left out."], "values": {"plasma_frequency_eV": 7.91, "rms_fermi_velocity_1e5_m_per_s": 12.8, "resistivity_times_mean_free_path_1e-16_ohm_m2": 10.4, "lowest_plasma_frequency_eV": 7.24, "highest_plasma_frequency_eV": 8.23, "resistivity_times_mean_free_path_along_best_axis_1e-16_ohm_m2": 9.71, "resistivity_times_mean_free_path_along_worst_axis_1e-16_ohm_m2": 11.9}, "structure": {"cell": {"a": 4.493, "c": 5.632}, "sites": [["Mg", "1a", 0, 0, 0], ["Ag", "1b", 0, 0, 0.5], ["Au", "2d", "1/3", "2/3", 0.2329], ["Zn", "2d", "1/3", "2/3", 0.7233]], "relaxed_in": "r²SCAN", "starting_structure": "a calculated one from the Alexandria database"}, "ground_state": {"method": "r²SCAN", "program": "dft", "energy_above_hull_meV_per_atom": 0, "magnetic_order": "none"}, "notes_on_the_results": {"notes": ["The plasma frequency is 8.23 eV in the ab plane and 7.24 along c, with a root mean square of 7.91. On their own k-mesh, these sums have 0.24 states per eV and atom at the Fermi level.", "The resistivity times λ is 9.71 × 10⁻¹⁶ Ω m² in the ab plane and 11.9 along c, with a harmonic mean of 10.4."]}, "run_times": {"this_property": ["r²SCAN single point with band energies, 3 runs (6 atoms, 525 k-points): from 11 s (bands at 98 k-points) to 23 s (bands at 320 k-points) on 4 vCPUs (AMD EPYC), summing to 51 s.", "BoltzTraP2, band interpolation and Boltzmann transport, 2 runs (6 atoms, 4 bands): 8 s (98 irreducible k-points) and 9 s (231 irreducible k-points) on 4 vCPUs (Intel Xeon).", "Together these used 4.5 vCPU-minutes."]}}